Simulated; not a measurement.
{"formula": "CsCl", "space_group": "Pm-3m", "property": "the bulk modulus, at the volume where the RPA's energy is least", "method": {"name": "the RPA on the bulk modulus, starting from the crystal as relaxed in r²SCAN+rVV10", "program": "VASP 6.6.1; our DFT code", "by_quantity": ["bulk modulus: RPA"], "in_general": "Exact exchange plus correlation in the random-phase approximation (RPA), on r²SCAN's orbitals, at five volumes, without vibrations. The ground state's own method gives the curve's shape. Against measurements listed by Goldzak et al. (2022) and Levämäki et al. (2014), it missed on average by 2% for seven simple insulators, 4% for ten nonmagnetic transition metals and 7% for five soft metals. r²SCAN missed by 3, 8 and 6%. VASP gives the exchange and correlation energies, or our DFT code for a soft metal, and in a check the other repeats them. Our own scripts choose the cells, combine and extrapolate the runs, and fit the curve.", "caveats": ["The error is judged from the energies' scatter and their changes with the settings, and from the error of the volume, on which a modulus depends steeply. It leaves out the RPA's own error."]}, "notes": ["VASP calculated the energy by the RPA, with exact exchange, on r²SCAN's orbitals, at 27.90, 30.84, 34.08, 37.66 and 41.62 Å³ per atom.", "The error is judged from the energies' scatter and their changes with the settings, and from the error of the volume, on which a modulus depends steeply. It leaves out the RPA's own error. The calculations went as far as 125 k-points."], "structure": {"cell": {"a": 4.085}, "sites": [["Cs", "1a", 0, 0, 0], ["Cl", "1b", 0.5, 0.5, 0.5]], "relaxed_in": "r²SCAN+rVV10", "starting_structure": "a measured one from the Crystallography Open Database"}, "values": {"bulk_modulus_by_the_RPA_in_GPa": 20}, "notes_on_the_results": {"notes": ["Bulk modulus by the RPA: 20 ± 2 GPa, at zero pressure and without vibrations. That is at 34.14 Å³ per atom, where its energy is least.", "From the same cells r²SCAN+rVV10 gives 21 GPa, at its own 34.08 Å³ per atom. The two methods' own moduli differ by no more than the error, so this doesn't settle which is the larger.", "At those volumes the RPA's energy lies 109, 25, 0, 20 and 68 meV per atom above the lowest of them, and r²SCAN+rVV10's figures are 111, 25, 0, 20 and 73.", "r²SCAN+rVV10's curve is scaled and tilted to fit the RPA's energies, which scatter about it by 0.6 meV per atom. The symmetry is kept, so nothing here tests whether the crystal is stable."], "on_the_method": {"uncertainty_of_the_calculation": {"bulk modulus": "1.2 GPa"}}}, "run_times": {"this_calculation": ["Our DFT code, r²SCAN+rVV10 relaxation in a fixed cell, 5 runs (2 atoms, 9×9×9 k-mesh, 1 step): 2 to 15 s each on 4 vCPUs, summing to 28 s."]}}